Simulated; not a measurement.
{"material": "amorphous Mg₀.₆B₀.₄O₁.₂ on Si", "family": "amorphous insulators on silicon, germanium and other cubic channels", "design": {"channel": "Si", "host": "Mg", "guest": "B", "share": 0.4, "nitrogen": 0}, "what": "one cell of amorphous Mg₀.₆B₀.₄O₁.₂", "formula": "Mg36B24O72", "method": "Quenched from the melt with the learned potential PET-MAD, which also gave the vibrations, and relaxed with its cell in r²SCAN (our DFT code). The gap with vibrations is from one snapshot, so its difference from the gap at rest is noisy. A gap is at Γ. It passes over one filled level for every 20 anions, and up to as many empty ones that are spread over fewer than ten atoms. The optical permittivity is from r²SCAN in VASP.", "check_against_measurements": {"summary": "This method failed its check, against internal photoemission from one group on 12 channels and photoemission from seven groups on silicon. Between channels, a change in the insulator's conduction edge over the channel's valence edge was 0.68 eV off (root mean square), where 0.5 was allowed and predicting no change gives 0.70. A change of insulator was 0.69 eV off for electrons, against 0.64, and 0.87 for holes, against 0.92. Without silica, both were about twice as far off as predicting no change. Against internal photoemission, the conduction edges of insulators other than silica lay 0.5 eV too low on silicon, on average, and 0.5 eV too high on germanium. Barriers for holes were 0.7 eV too high on average, and Al₂O₃'s and HfO₂'s on silicon 0.9 to 2.3 eV too high. Nine of the alloy channels weren't compared, SiGe among them. The channel's gap, which the barrier for electrons subtracts, is unchecked, as are the density, the permittivity and the bonds.", "properties": {}}, "caveats": ["By our own rule, a cell is partly crystallised if its cations' strongest Bragg peak is over half a perfect crystal's. Glassy ones have 0.15 to 0.4 of it, and some lie between.", "The hybrid's gaps of these glasses can miss those of real films by about 2 eV either way. Silica's is 9.9 eV against a measured 8.9 (Afanas'ev and Stesmans, 2000)."], "quench_ps": 14.7, "partly_crystallised": false, "density_g_cm3": 2.35, "optical_permittivity_zz": 2.333, "gap_ev": {"r2scan": 4.352, "hse06": 5.467, "dielectric_dependent_pbe0": 7.956, "dielectric_dependent_pbe0_with_vibrations": 7.662}, "cations": {"B": {"anions_around": 3.042, "median_bond_angstrom": 1.377}, "Mg": {"anions_around": 4.778, "median_bond_angstrom": 2.029}}, "largest_force_left_ev_angstrom": 0.037, "structure_from_learned_potential": {"lattice_angstrom": [[11.73, 0.0, 0.0], [0.0, 11.73, 0.0], [0.0, 0.0, 11.73]], "sites_fractional": [["Mg", 0.5005, 0.69, 0.9734], ["B", 0.3033, 0.6406, 0.8199], ["O", 0.2425, 0.5711, 0.7435], ["O", 0.6143, 0.7672, 0.0805], ["O", 0.1103, 0.8158, 0.6667], ["O", 0.4889, 0.2256, 0.6792], ["Mg", 0.8677, 0.044, 0.2588], ["Mg", 0.3381, 0.3781, 0.2415], ["B", 0.4194, 0.0831, 0.9009], ["O", 0.1804, 0.9423, 0.9379], ["O", 0.0656, 0.1478, 0.7716], ["B", 0.806, 0.2136, 0.0794], ["O", 0.5349, 0.9222, 0.1794], ["Mg", 0.5213, 0.7365, 0.2271], ["O", 0.0429, 0.6885, 0.8376], ["O", 0.5953, 0.5629, 0.2406], ["Mg", 0.3677, 0.4373, 0.9582], ["O", 0.654, 0.227, 0.4727], ["B", 0.7407, 0.164, 0.4272], ["O", 0.3932, 0.6955, 0.112], ["O", 0.5127, 0.0701, 0.8197], ["O", 0.6046, 0.5489, 0.9028], ["O", 0.2954, 0.4103, 0.6295], ["B", 0.6394, 0.5458, 0.5766], ["O", 0.4732, 0.1259, 0.0113], ["O", 0.7734, 0.4466, 0.8676], ["O", 0.7329, 0.0526, 0.3885], ["Mg", 0.1675, 0.123, 0.8949], ["Mg", 0.8347, 0.4486, 0.7119], ["O", 0.3847, 0.9585, 0.9261], ["Mg", 0.8765, 0.3222, 0.2941], ["Mg", 0.0924, 0.6372, 0.6881], ["B", 0.762, 0.7877, 0.2785], ["O", 0.8223, 0.1973, 0.1932], ["O", 0.851, 0.2917, 0.6668], ["B", 0.2866, 0.9474, 0.9899], ["Mg", 0.5162, 0.6003, 0.7686], ["B", 0.4518, 0.2402, 0.0495], ["Mg", 0.1051, 0.8939, 0.3521], ["Mg", 0.9398, 0.7817, 0.1639], ["O", 0.2079, 0.1897, 0.6242], ["O", 0.2915, 0.7539, 0.8231], ["Mg", 0.1285, 0.1144, 0.4467], ["B", 0.5041, 0.8848, 0.5637], ["O", 0.8206, 0.0389, 0.8562], ["Mg", 0.319, 0.9178, 0.4675], ["B", 0.102, 0.1578, 0.6605], ["B", 0.1095, 0.3729, 0.3438], ["O", 0.9031, 0.2055, 0.0086], ["Mg", 0.6789, 0.286, 0.6334], ["O", 0.088, 0.8429, 0.1905], ["Mg", 0.4187, 0.8675, 0.7843], ["O", 0.4861, 0.8825, 0.4453], ["O", 0.9365, 0.016, 0.082], ["B", 0.3221, 0.6018, 0.1437], ["O", 0.7144, 0.497, 0.0948], ["O", 0.4769, 0.1036, 0.3241], ["O", 0.943, 0.6287, 0.4615], ["O", 0.7562, 0.6326, 0.7908], ["O", 0.0024, 0.0278, 0.3614], ["O", 0.1401, 0.6364, 0.5042], ["Mg", 0.6726, 0.7779, 0.7351], ["O", 0.3915, 0.2428, 0.1485], ["B", 0.0425, 0.6895, 0.4791], ["Mg", 0.8244, 0.9226, 0.9826], ["Mg", 0.9019, 0.0428, 0.5015], ["B", 0.3706, 0.1342, 0.3711], ["B", 0.8247, 0.9652, 0.7614], ["O", 0.2817, 0.385, 0.8263], ["O", 0.4784, 0.4246, 0.3327], ["Mg", 0.8891, 0.7149, 0.8583], ["B", 0.2725, 0.4519, 0.7325], ["O", 0.744, 0.4291, 0.2845], ["O", 0.8628, 0.7608, 0.0176], ["O", 0.545, 0.6082, 0.6109], ["O", 0.8507, 0.2054, 0.4258], ["O", 0.5354, 0.7596, 0.8243], ["Mg", 0.1067, 0.9761, 0.098], ["Mg", 0.5262, 0.2718, 0.3824], ["O", 0.0979, 0.2902, 0.4332], ["O", 0.7046, 0.232, 0.0282], ["O", 0.0191, 0.1402, 0.5784], ["Mg", 0.8906, 0.1591, 0.753], ["B", 0.6857, 0.4877, 0.2055], ["B", 0.9409, 0.5252, 0.5267], ["Mg", 0.7467, 0.6613, 0.0837], ["O", 0.0304, 0.8074, 0.4805], ["O", 0.1596, 0.9537, 0.5218], ["O", 0.4907, 0.3304, 0.988], ["Mg", 0.5797, 0.7188, 0.4716], ["Mg", 0.4239, 0.0568, 0.164], ["O", 0.2323, 0.6294, 0.2096], ["O", 0.6773, 0.4539, 0.6367], ["B", 0.551, 0.1654, 0.7533], ["O", 0.9692, 0.527, 0.6386], ["Mg", 0.656, 0.3847, 0.9777], ["O", 0.2174, 0.4279, 0.3505], ["O", 0.692, 0.5923, 0.483], ["Mg", 0.2497, 0.3316, 0.4961], ["Mg", 0.593, 0.9647, 0.3441], ["O", 0.6068, 0.8435, 0.5983], ["O", 0.2882, 0.9543, 0.1068], ["O", 0.0919, 0.1341, 0.0391], ["Mg", 0.1388, 0.8179, 0.8292], ["O", 0.8124, 0.6822, 0.2472], ["Mg", 0.6609, 0.1031, 0.9246], ["O", 0.3468, 0.4922, 0.113], ["Mg", 0.2588, 0.6346, 0.3767], ["B", 0.977, 0.1224, 0.0429], ["O", 0.2807, 0.0619, 0.3726], ["O", 0.2571, 0.8078, 0.3582], ["Mg", 0.9485, 0.2906, 0.5314], ["Mg", 0.2516, 0.7956, 0.1927], ["O", 0.6668, 0.9589, 0.0238], ["O", 0.6577, 0.7926, 0.3304], ["O", 0.0265, 0.3885, 0.269], ["O", 0.3636, 0.244, 0.4098], ["O", 0.3878, 0.5867, 0.8807], ["O", 0.8453, 0.0111, 0.6581], ["O", 0.8957, 0.4383, 0.4685], ["O", 0.6614, 0.1932, 0.7756], ["B", 0.1048, 0.8633, 0.5648], ["B", 0.7126, 0.5436, 0.8545], ["O", 0.4091, 0.911, 0.6252], ["Mg", 0.3312, 0.2493, 0.7254], ["B", 0.5072, 0.5345, 0.3175], ["O", 0.4515, 0.6301, 0.358], ["O", 0.3257, 0.1478, 0.8652], ["B", 0.6071, 0.8879, 0.0915], ["O", 0.8117, 0.8522, 0.7896], ["Mg", 0.8077, 0.5589, 0.3731], ["O", 0.8215, 0.8801, 0.2422]]}, "structure_after_r2scan": {"lattice_angstrom": [[11.662, -0.048, 0.001], [-0.048, 11.728, -0.146], [0.001, -0.146, 11.815]], "sites_fractional": [["Mg", 0.5025, 0.6899, 0.9683], ["B", 0.3039, 0.6365, 0.8115], ["O", 0.2389, 0.5639, 0.7395], ["O", 0.6162, 0.7669, 0.0798], ["O", 0.1056, 0.8046, 0.6599], ["O", 0.4957, 0.2297, 0.6852], ["Mg", 0.8694, 0.0444, 0.2693], ["Mg", 0.3347, 0.384, 0.2179], ["B", 0.4209, 0.0832, 0.8974], ["O", 0.1795, 0.9418, 0.9347], ["O", 0.0489, 0.1554, 0.7848], ["B", 0.8, 0.2118, 0.0939], ["O", 0.5352, 0.923, 0.1792], ["Mg", 0.5229, 0.7391, 0.2234], ["O", 0.0442, 0.6864, 0.8356], ["O", 0.5898, 0.5625, 0.2342], ["Mg", 0.3736, 0.4372, 0.9461], ["O", 0.6489, 0.2304, 0.4722], ["B", 0.735, 0.1608, 0.4349], ["O", 0.3923, 0.7007, 0.106], ["O", 0.5167, 0.072, 0.8179], ["O", 0.6069, 0.551, 0.9016], ["O", 0.2892, 0.4, 0.6254], ["B", 0.6343, 0.551, 0.5725], ["O", 0.4779, 0.1257, 0.0082], ["O", 0.7781, 0.4521, 0.8642], ["O", 0.7269, 0.0465, 0.4044], ["Mg", 0.1657, 0.1341, 0.8955], ["Mg", 0.8329, 0.4561, 0.7056], ["O", 0.3848, 0.9596, 0.9203], ["Mg", 0.8599, 0.3157, 0.3058], ["Mg", 0.0906, 0.6317, 0.6864], ["B", 0.7623, 0.7894, 0.2793], ["O", 0.8017, 0.1868, 0.2058], ["O", 0.842, 0.2977, 0.6645], ["B", 0.2866, 0.9495, 0.9848], ["Mg", 0.5244, 0.5998, 0.7614], ["B", 0.4573, 0.2412, 0.0444], ["Mg", 0.1104, 0.9004, 0.3527], ["Mg", 0.9418, 0.7862, 0.1669], ["O", 0.1996, 0.1687, 0.6415], ["O", 0.2917, 0.7502, 0.8131], ["Mg", 0.1294, 0.1132, 0.4696], ["B", 0.5076, 0.8875, 0.568], ["O", 0.819, 0.0456, 0.8658], ["Mg", 0.3229, 0.9265, 0.4736], ["B", 0.0895, 0.1539, 0.6753], ["B", 0.1035, 0.3423, 0.3367], ["O", 0.9047, 0.2126, 0.0349], ["Mg", 0.6682, 0.2919, 0.6351], ["O", 0.0921, 0.8478, 0.1904], ["Mg", 0.4203, 0.8635, 0.7827], ["O", 0.4898, 0.8864, 0.4505], ["O", 0.9398, 0.0197, 0.0899], ["B", 0.3238, 0.6055, 0.1379], ["O", 0.7157, 0.4974, 0.0931], ["O", 0.4733, 0.1057, 0.3217], ["O", 0.9575, 0.6138, 0.4461], ["O", 0.7571, 0.6359, 0.7889], ["O", 0.0004, 0.0247, 0.3744], ["O", 0.1558, 0.6289, 0.4908], ["Mg", 0.678, 0.7855, 0.7393], ["O", 0.3986, 0.2458, 0.144], ["B", 0.0565, 0.6777, 0.4659], ["Mg", 0.8272, 0.9261, 0.9873], ["Mg", 0.8934, 0.041, 0.51], ["B", 0.3733, 0.137, 0.3829], ["B", 0.8248, 0.9705, 0.7716], ["O", 0.2814, 0.3803, 0.8205], ["O", 0.4672, 0.4297, 0.3269], ["Mg", 0.8918, 0.717, 0.8622], ["B", 0.2689, 0.4449, 0.7278], ["O", 0.7344, 0.4287, 0.2816], ["O", 0.8653, 0.7633, 0.0208], ["O", 0.5365, 0.6113, 0.6014], ["O", 0.8466, 0.1997, 0.4318], ["O", 0.5394, 0.7604, 0.8233], ["Mg", 0.1096, 0.9782, 0.0953], ["Mg", 0.5272, 0.2785, 0.375], ["O", 0.0975, 0.2861, 0.4442], ["O", 0.7041, 0.2342, 0.0341], ["O", 0.0081, 0.1395, 0.5904], ["Mg", 0.8729, 0.169, 0.7575], ["B", 0.6812, 0.4873, 0.2008], ["B", 0.9441, 0.5164, 0.5144], ["Mg", 0.7495, 0.6616, 0.0832], ["O", 0.0406, 0.795, 0.4691], ["O", 0.1598, 0.9473, 0.5263], ["O", 0.4944, 0.3302, 0.9821], ["Mg", 0.5819, 0.7238, 0.4704], ["Mg", 0.427, 0.0608, 0.1616], ["O", 0.2418, 0.6298, 0.2153], ["O", 0.6693, 0.4623, 0.6373], ["B", 0.5564, 0.1696, 0.7591], ["O", 0.9718, 0.5221, 0.6261], ["Mg", 0.6631, 0.3831, 0.9721], ["O", 0.2122, 0.3913, 0.3236], ["O", 0.6937, 0.596, 0.4832], ["Mg", 0.2553, 0.3443, 0.4782], ["Mg", 0.589, 0.9676, 0.3445], ["O", 0.6092, 0.8435, 0.6027], ["O", 0.2905, 0.9584, 0.1013], ["O", 0.0954, 0.1373, 0.0428], ["Mg", 0.1393, 0.8174, 0.8219], ["O", 0.8131, 0.6835, 0.2477], ["Mg", 0.6584, 0.1035, 0.9316], ["O", 0.3458, 0.4979, 0.0976], ["Mg", 0.2785, 0.6581, 0.377], ["B", 0.9799, 0.1279, 0.0552], ["O", 0.2793, 0.0684, 0.3869], ["O", 0.2671, 0.8219, 0.3527], ["Mg", 0.946, 0.2885, 0.5349], ["Mg", 0.2549, 0.8, 0.1892], ["O", 0.6673, 0.9586, 0.0251], ["O", 0.6566, 0.7938, 0.3294], ["O", 0.0157, 0.3453, 0.2667], ["O", 0.3775, 0.2413, 0.4357], ["O", 0.3911, 0.5855, 0.8693], ["O", 0.8356, 0.0129, 0.6674], ["O", 0.8879, 0.4311, 0.4606], ["O", 0.6663, 0.2014, 0.7853], ["B", 0.1058, 0.853, 0.5599], ["B", 0.715, 0.5472, 0.8532], ["O", 0.4117, 0.914, 0.6289], ["Mg", 0.3309, 0.2423, 0.7181], ["B", 0.5029, 0.5378, 0.3127], ["O", 0.4542, 0.6371, 0.3561], ["O", 0.3276, 0.1487, 0.865], ["B", 0.608, 0.8879, 0.0918], ["O", 0.8187, 0.857, 0.8002], ["Mg", 0.8055, 0.5595, 0.3696], ["O", 0.8216, 0.882, 0.2447]]}, "run_times": ["r²SCAN and HSE06 on the channel's crystal in our DFT code (8 atoms): 26 s on 16 vCPUs (Intel Xeon).", "melt, quench and vibrations of the glass with PET-MAD, 6 runs (132 atoms): 3,853 to 4,611 s each on 4 vCPUs (AMD EPYC).", "r²SCAN relaxation of the glass in our DFT code, 6 runs (132 atoms): 146 to 517 s each on 16 vCPUs (AMD EPYC, Intel Xeon).", "levels of the glass in our DFT code, once with HSE06 and twice with dielectric-dependent PBE0, 6 runs (132 atoms): 343 to 592 s each on 16 vCPUs (Intel Xeon).", "melt and quench of the insulator on the channel with PET-MAD, 10 runs (247 atoms): 493 to 1,513 s each on 16 vCPUs (AMD EPYC, Intel Xeon).", "r²SCAN relaxation of the stack in our DFT code, 10 runs (247 atoms): 98 to 249 s each on 16 vCPUs (AMD EPYC, Intel Xeon)."]}